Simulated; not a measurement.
{"formula": "TiO2", "space_group": "I4_1/amd", "property": "point defect", "of": {"defect": "Se on O's site"}, "method": {"name": "r²SCAN supercell at one k-point, searched from several starting structures in PBEsol, relaxed in VASP, given its energies by single points in our DFT code, corrected for its size, and set against HSE06's band edges, with VASP's changes of energy in a larger supercell of 144 atoms", "program": "VASP 6.6.1 for the supercells' structures, with our DFT code for their energies, our DFT code for the band edges and the permittivity, and pydefect 0.10.1 for the correction", "known_error": "This sort of defect wasn't checked systematically, but donors' levels deeper than 0.1 eV were 0.4 eV from measured ones on average, and anion vacancies' 0.6 eV; formation energies were 0.5 eV off for Schottky and Frenkel pairs, nearly all in halides, and a like calculation of neutral oxygen vacancies was 0.8 eV off; those tests had no larger supercell. All those tests but the oxygen vacancies' had VASP's energies for the supercells, and not our DFT code's. The cells weren't relaxed again in our DFT code, which would usually change the energies only slightly. A capture's relaxation and emission peak are more sensitive to that."}, "notes": ["Charges from +4 to −2 were calculated, in a supercell of 72 atoms whose images lie 9.6 Å apart. There, at one mean-value k-point, away from Γ, VASP relaxed 24 defect structures with PBEsol, and then, with r²SCAN, the best at each charge that the defect held. A relaxation stops, often at its first step in the second functional, once it is predicted to gain under 4 meV more in the first or 8 meV in the second, and that gain is counted. One that runs out of steps may have up to 50 meV left. The size correction (after Kumagai and Oba) uses a static permittivity of 27 to 57 by axis.", "The remaining notes are on the crystal's structure and ground state.", "The gap in r²SCAN is typically 20 to 30% too narrow, by our tests."], "caution": "Some of these results are doubtful; see the notes after them.", "values": {"host_band_gap_eV": 3.64, "stable_charges": [4, 2, 0], "further_charges_may_be_stable": true, "transition_levels": [{"charges": "+4/+2", "above_valence_band_eV": 2.22, "below_conduction_band_eV": 1.42}, {"charges": "+2/0", "above_valence_band_eV": 2.46, "below_conduction_band_eV": 1.17}], "formation_energy_with_fermi_level_at_valence_band_top_eV": {"+4": -6.52, "+3": -3.99, "+2": -2.08, "+1": 0.88, "0": 2.85}, "formation_energy_with_fermi_level_in_mid_gap_eV": null, "growth_for_these_energies": {"favours_the_defect": "most", "chemical_potentials_from_elements_at_0_K_eV": {"Se": -0.93, "O": -3.97}, "in_equilibrium_with": ["solid TiSe₂ from the Materials Project"]}, "capture_of_a_carrier": {"charge_before": 2, "captures": "hole", "zero_phonon_line_eV": 1.91, "relaxation_energy_eV": 1.1, "mean_phonon_energy_meV": null, "huang_rhys_factor": null, "classical_barrier_to_nonradiative_capture_eV": null, "emission_peak_if_radiative_eV": 0.81, "emission_width_at_300_K_eV": 0.63}}, "structure": {"origin_choice": 2, "cell": {"a": 3.778, "c": 9.583}, "sites": [["Ti", "4a", 0, 0.75, 0.125], ["O", "8e", 0, 0.25, 0.0823]], "relaxed_in": "r²SCAN", "starting_structure": "a measured one from the Crystallography Open Database"}, "ground_state": {"method": "r²SCAN", "program": "our DFT code", "energy_above_hull_meV_per_atom": 0, "magnetic_order": "none"}, "notes_on_the_results": {"notes": ["Aligned by the mean electrostatic potential, HSE06's valence-band top lies 0.63 eV below r²SCAN's, and its conduction-band bottom 0.49 eV above r²SCAN's, whose gap is 2.51 eV with the supercell's settings. Unless it is said below, a deep level stays put while those edges move, so its depth changes by that edge's shift.", "The formation energies and levels are from single points in our DFT code with r²SCAN, at the same k-point, on the structures that VASP relaxed: the perfect cell's and the defect's at charges of +4, +3, +2, +1 and 0, and also as the trapped hole distorts it. The elements' energies are our DFT code's too, as the chemical potentials are. The structures, the spins, the orbitals that decide which states count, the changes in the larger supercell and the relaxation that follows a capture are VASP's. So are r²SCAN's own gap and band edges above, and the energy by which the perfect crystal traps a carrier, which therefore compares only roughly with the energies here.", "With r²SCAN, VASP also relaxed the states that are stable or nearly so in a larger supercell, of 144 atoms whose images lie 12.2 Å apart, and corrected them likewise. That changed their energies by +0.17 eV at +4, +0.10 eV at +3, +0.09 eV at +2, +0.03 eV at +1 and −0.02 eV at 0. The results include those changes, while the structures, the relaxation that follows a capture and any other state's energy are the first cell's. Counting from the valence-band top, the first cell alone gave (+4/+2) at 2.26 eV; (+2/0) at 2.52 eV. A still larger cell might move the formation energy by up to as much again, either way.", "The level (+4/+2) takes more than one electron at once (negative U), and there the charge +3 lies 0.31 eV higher. The level (+2/0) takes more than one electron at once (negative U), and there the charge +1 lies 0.49 eV higher.", "At a charge of 0, it has 3 Ti at 2.34 to 2.41 Å and 4 O at 2.64 to 2.79 Å, where O had 3 Ti at 1.93 to 1.99 Å and 4 O at 2.46 to 2.79 Å, and lies 0.8 Å off the site. At a charge of +2, it has 2 O at 1.91 to 2.28 Å, where O had 3 Ti at 1.93 to 1.99 Å and 1 O at 2.46 Å (of which 3 Ti are now 2.45 to 2.59 Å away), and lies 1.1 Å off the site. At a charge of +4, it has 2 O at 1.79 Å, where O had 3 Ti at 1.93 to 1.99 Å (of which 3 Ti are now 2.62 to 2.71 Å away), and lies 1.4 Å off the site.", "At a charge of +2 the defect can capture a hole from the valence-band top, which frees 1.91 eV. The atoms then move, and give 1.10 eV to phonons, so the emission peaks at 0.81 eV. Of that relaxation, 0.35 eV is the correction for the cell's size, mostly for the ions' polarisation beyond it. The motion and its forces are only those within the cell. By the forces that set off that motion, the phonons' mean energy is 48 meV, and so the Huang–Rhys factor is 23. That makes the band 0.54 eV wide at half its height in the cold, and 0.63 eV at 300 K. The two states' parabolas cross 0.15 eV up, which is the classical barrier to capture without light. Any error in HSE06's gap passes into these energies. This capture is at the level (+3/+2), 1.91 eV above the valence-band top and 1.73 eV below the conduction-band bottom. That isn't among the levels above, since the state at a charge of +3 misses being stable by 0.31 eV where it comes nearest. In that state, with one unpaired electron and 43% of the atoms' spin on one Se, it has 2 O at 1.93 to 2.00 Å, where O had 3 Ti at 1.93 to 1.99 Å (of which 3 Ti are now 2.64 to 2.74 Å away), and lies 1.4 Å off the site. The atoms' path between the two charges isn't known, so the phonons' energy, the Huang–Rhys factor and the barrier can't be trusted. The hole is taken from its band's edge, though by this method it first traps itself in this crystal, by 0.35 eV, which would lower the zero-phonon line by as much. In our tests in GaN, this method's emission peaks were 0.15 to 0.9 eV too low.", "These numbers aren't settled, and are only for information. In mid-gap the formation energy came out at 0.76 eV.", "O₂ is taken as no richer than at 1000 K and 1 bar, and all else is at 0 K. With the Fermi level less than 1.63 eV above the valence-band top its energy is below zero, so it would form until it had pushed the Fermi level back.", "No charge more positive than +4 was calculated, though it may reach one, so a level may be missing, and the formation energy too high. An electron that might trap itself beside it wasn't sought. Only the nearest neighbours are listed, so longer bonds may be left out. In such a compound of Ti, HSE06's gap may be too wide as well as too narrow, and the levels' depths err with it. The edges' error also passes into the formation energies of charged states, and of those with a shallow or localised carrier."]}, "run_times": {"this_property": ["Our DFT code, r²SCAN single point, 8 runs: from 3 s (6 atoms, 147 k-points) to 87 s (72 atoms, 1 k-point, spin-polarised, charged cell) on 4 vCPUs, summing to 4.9 min.", "Our DFT code, HSE06 single point with band energies (6 atoms, 147 k-points, bands at 5 k-points): 23 s on 16 vCPUs (AMD EPYC).", "Our DFT code, r²SCAN single point with band energies, 2 runs (6 atoms, 243 k-points): 7 s (bands at 4 k-points) and 7 s (bands at 22 k-points) on 4 vCPUs.", "Our DFT code, r²SCAN DFPT Γ-point phonons, permittivity and Born charges with their ground state (6 atoms, 200 k-points, further k-points of its own for the field's response): 23 s on 4 vCPUs (Intel Xeon).", "pydefect, finite-size charge corrections, 35 runs: 2 to 5 s each on 4 vCPUs, summing to 80 s.", "Its runs, timed or not, include those on the perfect crystal, and any on an element, but not those behind its hull of competing phases."]}}